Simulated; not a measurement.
{"property": "adsorption energy beyond DFT", "adsorbate": "Hacac", "adsorbate_name": "acetylacetone (enol)", "adsorbate_formula": "C5H8O2", "surface": "bare cubic TaN(100), distorted", "series": ["Adsorption of the β-diketones on bare cubic TaN(100), distorted, changing the end groups", "Adsorption of Hacac on the bare (100) faces of cubic nitrides and carbides, changing the compound"], "definition": "The energy of the slab with one adsorbate, less those of the relaxed clean slab and the free adsorbate, so that a negative one means binding. It has no zero-point, thermal or spin–orbit term.", "slab": "The slab was cut from the bulk crystal, with 3 atomic layers. The lowest is held at the bulk's places. The best arrangements from annealing with the learned potential PET-MAD-S were at most 0.01 eV lower in DFT. Its cell has 48 Ta and 48 N, and one adsorbate on one side, which is 0.65 per nm².", "structures": "A value beyond DFT is from single points on r²SCAN+rVV10's lattice and structures, and not at its own minimum. The structure with the adsorbate is the lowest found in which it stays whole, from poses that learned potentials proposed. 2 of its O are each bonded to 1 Ta of the surface; 2 of its C are each bonded to 1 Ta of the surface.", "methods": {"RPA": "Exact exchange and the RPA's correlation on PBEsol's orbitals, with PAW, cutoffs of 570 eV for the orbitals and 200 eV for the response, and the DFT code's own corrections for that cutoff and for the mesh. It takes the whole slab, without spin, in a cell 22 Å high, with a shifted 2×2 mesh, and the free adsorbate in a box. The slab has Fermi–Dirac smearing of 0.1 eV.", "the functionals": "Plane-wave PAW DFT, with a dipole correction and Gaussian smearing of 0.2 eV, extrapolated to none. r²SCAN+rVV10 relaxed the slabs at a cutoff of 570 eV with a Γ-centred 3×3 mesh. rev-vdW-DF2 and vdW-DF2 each relaxed the lowest structure and its references again, with no search of its own (so a looser form may be lower in it) and with the slab scaled to its own lattice, at 510 eV (570 for vdW-DF2). The free adsorbate is in a box, at Γ with 0.01 eV of smearing, relaxed from a conformer that the learned potential OrbMol chose. The DFT code's cutoffs are the middle of a smooth edge, and its single points have its search for lower electronic states. The slab's runs have no spin."}, "known_errors": {"beyond DFT": "This sort of face and adsorbate is unchecked against measurements. In tests of convergence alone, a finer mesh or a higher response cutoff moved the RPA by 0.01 eV (1%) on average.", "the functionals": "Against 5 measured energies of small molecules on RuO₂, IrO₂ and TiN, r²SCAN+rVV10 failed our check. It missed them by 0.47 eV on average (41% of their mean), mostly binding too strongly. The other methods' errors in the energies were 31% in rev-vdW-DF2, 17% in vdW-DF2 and 36% in RPBE. Against the RPA on its own structures, on Cu, Ru, Mo and TiN, r²SCAN+rVV10 bound molecules more strongly by 0.42 eV on average (44%, in 38 cases), and atoms and radicals by 0.45 eV (12%, in 17). rev-vdW-DF2 did so by 21% and 13%. In 70 random cases, two searches that were at least as thorough as this one differed by over 0.05 eV in five (by up to 1.2 eV, or about 50%), and in a sixth only one of them found a minimum with the molecule whole. So a lower structure is missed in a few per cent or more. In 25 cases, 1.3 to 2 times the area moved the energy by 0.02 eV on average (1%), and 0.19 at most. On ten metallic faces two more held layers moved CO's and O's energies by 0.06 eV on average (2%), and by 0.13 at most. "}, "notes": ["Real cubic TaN has vacancies. This perfect, thin slab distorts, which lifts one top N in four and lowers the energy by about 0.17 eV for each top Ta. That pattern is this cell's, not a measured one, and an adsorbate can change it.", "The energies here count from a higher, metastable form.", "In r²SCAN+rVV10 the search also met a lower product of a reaction, so the whole adsorbate is at best metastable."], "adsorption_energy_eV": {"RPA": -3.14, "r²SCAN+rVV10": -3.41, "rev-vdW-DF2": -2.99, "vdW-DF2": -2.53}, "agreement": "All the methods agree on the sign.", "structure": {"about": "In Å, from the slab's nearest atom, with z along the outward normal.", "cell_ang": [[12.409, 0.0, 0.0], [0.0, 12.409, 0.0], [0.0, 0.0, 26.0]], "adsorbate": ["C 2.14 -1.18 3.11", "C 1.77 0.10 2.43", "O 0.49 0.17 2.01", "C 2.62 1.19 2.43", "C 2.33 2.62 2.10", "C 2.80 3.55 3.20", "O 0.82 2.83 2.01", "H 1.85 -2.04 2.49", "H 1.58 -1.26 4.04", "H 3.21 -1.24 3.32", "H 3.58 1.04 2.91", "H 2.33 3.33 4.17", "H 3.88 3.48 3.31", "H 2.56 4.59 2.94", "H 0.42 1.96 2.25"], "nearest_atoms_of_the_slab": ["Ta 0.00 0.00 0.00", "Ta 0.07 3.12 -0.07", "Ta 3.22 3.04 0.02", "N 1.62 -1.59 -0.04", "N 1.61 1.51 -0.17", "N -1.44 1.58 0.36", "Ta 3.26 0.08 -0.04", "N 1.62 4.71 0.00", "N 4.83 1.57 0.31", "Ta 3.27 -3.15 -0.11", "N -1.53 -1.58 0.23", "N 4.66 4.66 0.35", "N 4.66 -1.55 0.37", "Ta -0.04 -3.18 -0.11", "N -1.51 4.67 0.25", "Ta 3.27 6.26 -0.11", "N 1.64 -4.65 0.08"]}, "run_times": ["the RPA on PBEsol's orbitals, in the DFT code, 2 runs (96 to 111 atoms): 456 to 486 s each on one H200.", "the RPA on PBEsol's orbitals, for the free adsorbate, in the DFT code (15 atoms): 66 s on one H100."]}